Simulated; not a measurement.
{"material": "amorphous Si₈₃Ba₁₇ oxide", "nominal_atomic_percent": {"Ba": 6.01, "O": 64.66, "Si": 29.33}, "how_its_cells_were_made": "The learned potential PET-MAD-S 1.6 cooled 6 melts of about 99 atoms (starting temperature 4300 to 4500 K) at 94 to 98 K/ps, with its pressure corrected to DFT's, to 45% of their starting temperature, and then to 300 K in a few ps. VASP, in r²SCAN+rVV10 without spin, then relaxed each glass's atoms and volume at 0 K. Springs kept the hot anions from pairing. So fast a quench leaves more disorder than a real glass has, and the composition may really crystallise or unmix.", "cells": 6, "density": {"method": "The volume that VASP's r²SCAN+rVV10 gave after the learned potential's quench.", "known_error": "It was 4% from the measured density (root mean square) in 45 oxide glasses and dense films.", "g_per_cm3": 2.93}, "thermal_conductivity": {"method": "Calculated by the harmonic theory of Allen and Feldman, in r²SCAN+rVV10 without spin, by our plane-wave PAW DFT code. That relaxed each cell's atoms again at its volume, to 0.003 eV/Å, and found its force constants by perturbation theory, at 500 eV and Γ. They were interpolated to 4×4×4 wavevectors, with the long-ranged forces of the Born charges. A mode's diffusivity sums its couplings to the others by the heat flux, and we gave that sum's delta function a Gaussian's standard deviation of 1.4 meV, which is four spacings of the lower half of the modes. The modes have Bose–Einstein statistics, and the structure is frozen at every temperature. Anharmonicity, the long free paths of sound waves, any electrons' heat and a film's interfaces are left out.", "known_error": "It usually reads low, and it failed its check on films. For about 55 bulk oxide glasses at room temperature, it gave a median 0.8 of the measured value, and 0.65 to 1.1 for eight in ten. About a quarter of those were measured as diffusivities, which we multiplied by our own heat capacities. For 19 oxide and nitride films the median was 0.8 too, but that range was 0.5 to 1.6, and it predicted the changes between one laboratory's films no better than assuming none. In–Zn and In–Ga–Zn oxides read 0.45 to 0.75, and no oxide of Hf or Zr could be checked. Other temperatures are nearly unchecked, and the cold values can be much lower still, as Si₃N₄'s was at 100 K.", "numerical_tests": "In tests on three to fourteen oxide cells each, other k-points, a higher cutoff or HSE06 moved the value at 300 K by under 2%. Twice the atoms moved Al₂O₃'s by 2%, and SiO₂'s by −1 ± 8%. VASP's force constants, with our own sum, agreed within 3% in two cells.", "cautions": ["Some of these results are doubtful; see the notes after them."], "at_300_k_w_per_m_k": 0.696, "its_standard_error_over_the_cells": 0.02, "by_cell_at_300_k_w_per_m_k": {"1": 0.738, "2": 0.638, "3": 0.714, "4": 0.686, "5": 0.729, "6": 0.669}, "thermal_diffusivity_at_300_k_mm2_per_s": 0.41, "by_temperature_w_per_m_k": {"100 K": 0.36, "150 K": 0.487, "200 K": 0.578, "250 K": 0.645, "300 K": 0.696, "400 K": 0.767, "500 K": 0.813, "600 K": 0.843}, "notes_on_the_results": {"cautions": ["In cell 1, some interpolated modes away from Γ are imaginary, and are left out."]}}, "minimum_thermal_conductivity": {"method": "Cahill and Pohl's formula, for comparison, with the speeds of sound from Voigt's averages of VASP's r²SCAN+rVV10 elastic constants. For those a learned potential proposed how the ions follow a strain.", "known_error": "For about 75 oxides and nitrides, the value at 300 K was a median 1.0 times the measured one, and 0.7 to 1.6 for eight in ten. Such cells' Young's moduli average about a fifth under the measured ones, so the speeds are probably a tenth low.", "longitudinal_and_transverse_speeds_km_per_s": [4.61, 2.72], "at_300_k_w_per_m_k": 0.83, "at_high_temperature_w_per_m_k": 0.91}, "thermodynamics": {"method": "Our harmonic sums over the same r²SCAN+rVV10 modes of our DFT code, at constant volume.", "known_error": "They weren't checked against measurements. They leave out anharmonicity, expansion, the glass transition and the configurational entropy.", "heat_capacity_j_per_g_k": {"100 K": 0.237, "150 K": 0.348, "200 K": 0.44, "250 K": 0.516, "300 K": 0.58, "400 K": 0.677, "500 K": 0.742, "600 K": 0.787}, "vibrational_entropy_at_300_k_j_per_k_and_mole_of_atoms": 16.7, "zero_point_energy_mev_per_atom": 96.6}, "vibrations": {"method": "Our sums over the same harmonic r²SCAN+rVV10 modes and Allen–Feldman diffusivities of our DFT code, with the cells pooled. A participation ratio is 1 where all atoms share a mode's energy equally.", "known_error": "They weren't checked against measurements. In four cells of various glasses, VASP's wavenumbers agreed within about 5 cm⁻¹ (root mean square). So small a cell describes the lowest band poorly, and overstates a localised mode's participation ratio.", "columns": ["per cent of the modes", "their mean diffusivity in mm²/s", "per cent of the conductivity at 300 K", "their mean participation ratio at Γ", "per cent of the infrared intensity at Γ, by the Born charges of every cell"], "by_wavenumber_per_cm": {"0 to 100": [9.9, 0.616, 23.6, 0.2, 0.6], "100 to 200": [12.8, 0.514, 24.7, 0.43, 1.3], "200 to 300": [11.3, 0.431, 16.9, 0.44, 1.6], "300 to 400": [12.6, 0.38, 14.9, 0.46, 4.2], "400 to 500": [12.2, 0.3, 10.0, 0.46, 10.6], "500 to 600": [4.5, 0.221, 2.3, 0.39, 2.5], "600 to 700": [4.5, 0.303, 2.5, 0.34, 2.9], "700 to 800": [6.5, 0.246, 2.4, 0.27, 5.3], "800 to 900": [4.2, 0.112, 0.6, 0.18, 3.7], "900 to 1000": [4.2, 0.077, 0.3, 0.09, 17.6], "1000 to 1100": [9.2, 0.18, 1.1, 0.21, 33.9], "1100 to 1200": [6.4, 0.255, 0.8, 0.19, 13.1], "1200 to 1300": [1.4, 0.201, 0.1, 0.06, 2.7]}}, "dielectric_response": {"method": "Perturbation theory in r²SCAN+rVV10 by our DFT code, on a shifted 2×2×2 mesh, with the ions' part from the harmonic modes at Γ. One soft mode can dominate that part in a cell, so these are medians over every cell.", "known_error": "These weren't themselves checked against measurements. In 356 oxide cells both constants were a median 2% above those of a method in VASP, whose static constant erred by about 25% against measured oxides. That one was 1.6 to 1.8 times too high for five of nine films with much La or Zr, and only 0.4 to 0.6 of the four highest measured constants, those of Nb₂O₅, SrTa₂O₆, LaLuO₃ and a bismuth borate.", "electronic_dielectric_constant": 2.38, "static_dielectric_constant": 6.08, "mean_born_charges_e": {"Ba": 2.56, "O": -1.68, "Si": 3.19}}, "run_times": ["r²SCAN+rVV10 relaxation, perturbation theory with a field and Allen–Feldman sums in our DFT code, 6 runs (99 atoms): 426 to 477 s each on 16 vCPUs (AMD EPYC)."]}